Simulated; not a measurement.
{"formula": "Bi2Te3", "space_group": "R-3m", "property": "Seebeck coefficient against doping and temperature", "of": {"carriers": "electrons"}, "method": {"name": "Boltzmann equation at a constant relaxation time, on r²SCAN's bands with spin–orbit coupling and without rVV10", "program": "The DFT code and BoltzTraP2 26.3.1", "known_error": "In our tests on six undoped semimetals at 300 K, it had the wrong sign in four, and missed the measured coefficients by 9 to 177 μV/K. In our tests on 18 doped crystals with gaps under 1 eV in r²SCAN, it missed 76 measured coefficients by 24 μV/K in the median, and nine in ten by under 100. Our checks add no k-points between the lines that a note describes, so a value can occasionally be off by several times what they show, above all where many bands cross near an edge, as in a supercell."}, "notes": ["Each mass is that of one parabolic band with as many electrons and the same conductivity or Seebeck coefficient. Those are of the electrons alone, and count the undoped crystal's own among them.", "The values without an axis are for grains of all orientations side by side.", "While one sign of carrier conducts, the coefficient depends on how the relaxation time changes with energy, and not on its length. The second set of values has scattering in proportion to the density of states, which in doped crystals missed measurements by more, nearly always falling short, and sometimes had the wrong sign.", "Doping only moves the Fermi level in the static crystal's bands, which is crude at 10²¹ per cm³. Phonon drag and polarons are left out, and whether the crystal can be so doped or so heated isn't calculated.", "The remaining notes are on the crystal's structure and ground state.", "The ground state's two gaps alone don't show whether spin–orbit coupling has inverted the bands.", "Without spin–orbit coupling, the gap in r²SCAN+rVV10 of a compound of Pb, Bi or Po can be far wider than the real one, as it is in PbTe and Bi₂Te₃.", "With spin–orbit coupling a gap in r²SCAN+rVV10 is usually too narrow, unless the bands are inverted, so it needn't be nearer the real one than the gap without."], "caution": "Some of these results are doubtful; see the notes after them.", "structure": {"cell": {"a": 4.393, "c": 31.47}, "sites": [["Bi", "6c", 0, 0, 0.3982], ["Te", "3a", 0, 0, 0], ["Te", "6c", 0, 0, 0.2141]], "relaxed_in": "r²SCAN+rVV10", "starting_structure": "a measured one from the Crystallography Open Database"}, "values": {"net_doping_per_cm3": [1e+18, 1e+19, 1e+20, 1e+21], "seebeck_coefficient_microvolt_per_K": {"300 K": [-20, -178, -55, null], "600 K": [9, -40, -96, null], "900 K": [11, -6, -97, null]}, "seebeck_coefficient_with_scattering_by_density_of_states_microvolt_per_K": {"300 K": [-83, -139, -43, null], "600 K": [-93, -108, -71, null], "900 K": [-90, -93, -78, null]}, "seebeck_coefficient_by_axis_microvolt_per_K": {"a": {"300 K": [-47, -183, -54, null], "600 K": [-14, -59, -94, null], "900 K": [-10, -26, -98, null]}, "c": {"300 K": [228, -66, -89, null], "600 K": [203, 159, -121, null], "900 K": [175, 155, -72, null]}}, "conductivity_over_relaxation_time_1e18_per_ohm_m_s": {"300 K": [0.69, 1.5, 11, null], "600 K": [3.7, 3.8, 11, null], "900 K": [7.8, 7.8, 11, null]}, "conductivity_over_relaxation_time_by_axis_1e18_per_ohm_m_s": {"a": {"300 K": [0.93, 2.1, 16, null], "600 K": [4.9, 5.2, 15, null], "900 K": [10, 10, 16, null]}, "c": {"300 K": [0.2, 0.19, 1.6, null], "600 K": [1.1, 1.0, 1.8, null], "900 K": [2.7, 2.6, 2.6, null]}}, "undoped_seebeck_coefficient_microvolt_per_K": {"300 K": 36, "600 K": 14, "900 K": 13}, "undoped_seebeck_coefficient_with_scattering_by_density_of_states_microvolt_per_K": {"300 K": -52, "600 K": -90, "900 K": -90}, "undoped_seebeck_coefficient_by_axis_microvolt_per_K": {"a": {"300 K": 8, "600 K": -9, "900 K": -8}, "c": {"300 K": 257, "600 K": 206, "900 K": 177}}, "undoped_conductivity_over_relaxation_time_1e18_per_ohm_m_s": {"300 K": 0.68, "600 K": 3.7, "900 K": 7.8}, "undoped_conductivity_over_relaxation_time_by_axis_1e18_per_ohm_m_s": {"a": {"300 K": 0.91, "600 K": 4.9, "900 K": 10}, "c": {"300 K": 0.23, "600 K": 1.2, "900 K": 2.7}}, "undoped_carriers_of_each_sign_per_cm3": {"300 K": 2.4e+18, "600 K": 1.7e+19, "900 K": 4.4e+19}, "fermi_level_above_the_conduction_band_bottom_eV": {"300 K": [-0.02, 0.02, 0.15, null], "600 K": [-0.01, 0.01, 0.14, null], "900 K": [0.02, 0.03, 0.12, null]}, "conductivity_mass_in_electron_masses": {"300 K": [0.2, 0.21, 0.25, null], "600 K": [0.23, 0.24, 0.27, null], "900 K": [0.27, 0.27, 0.3, null]}, "seebeck_mass_in_electron_masses": {"300 K": [0.49, 0.5, 0.4, null], "600 K": [0.45, 0.45, 0.4, null], "900 K": [0.43, 0.43, 0.43, null]}, "highest_power_factor_over_relaxation_time_1e10_W_per_m_K2_s": {"300 K": 6.6, "600 K": 17, "900 K": 38}, "doping_at_that_power_factor_per_cm3": {"300 K": 3e+19, "600 K": 8e+20, "900 K": 9e+20}, "seebeck_coefficient_at_that_power_factor_microvolt_per_K": {"300 K": -134, "600 K": -59, "900 K": -85}, "with_a_coefficient_of_at_least_100_microvolt_per_K": {"highest_power_factor_over_relaxation_time_1e10_W_per_m_K2_s": {"600 K": 10, "900 K": 14}, "doping_at_that_power_factor_per_cm3": {"600 K": 8e+19, "900 K": 1e+20}, "seebeck_coefficient_at_that_power_factor_microvolt_per_K": {"600 K": -104, "900 K": -100}}, "gap_of_these_bands_eV": 0.07}, "ground_state": {"method": "r²SCAN+rVV10", "program": "dft", "energy_above_hull_meV_per_atom": 0, "magnetic_order": "none"}, "notes_on_the_results": {"notes": ["The undoped crystal's own electrons and holes change the coefficient by 10 μV/K or more up to 10¹⁹ per cm³ at 300 K, up to 10¹⁹ at 600 K and up to 10²⁰ at 900 K, and the second set's often at heavier doping and lower temperature too. Those values, of which some even have their sign reversed, hang on the gap, and on giving electrons and holes the same relaxation time. r²SCAN usually makes a gap too narrow. HSE06 gives these bands a gap of 0.09 eV.", "The bands have a gap of 0.07 eV, against a gap of 0.72 eV without spin–orbit coupling. A narrow gap or an overlap can change much with the method, and these results with it.", "Within 0.3 eV of their bottom, the conduction bands have minima at a point near k = (0, 0, 0.75) (2 valleys). Here k is in the reciprocal axes of the conventional cell. Valleys with a barrier of under 15 meV between them count as one. Where two bands cross, the interpolation can make the crossing look like a valley.", "The sums count the calculated bands' states within 1.2 eV of the band edges, with BoltzTraP2's limit on the Fermi function's argument (fd._FD_XMAX) set to 60. For the second set, our script finds the mean squared velocity at each energy in bins of 0.005 meV, on up to eight randomly shifted k-meshes.", "BoltzTraP2 interpolated the bands from 2,322 k-points that symmetry leaves distinct, and misses further points near the edges by about 1 meV. The crystal's lattice planes lie up to 10.5 Å apart, so each k-point near a band edge was put on a line of 16 across the zone, at right angles to those planes. As a check, the sums were repeated with lines of half as many, and with a Fourier series that is smoother from one line to the next, and on a coarser mesh of the interpolated bands, each time with other random shifts. That changes the given tables of Seebeck coefficients and conductivities by 2% or less, with a coefficient's size taken as at least 86 μV/K and at most 500.", "The undoped values hang on the gap, and the coefficient above all on the assumption that electrons and holes have the same relaxation time. At 300, 600 and 900 K the two sets disagree even in its sign, so the bands alone don't settle it.", "A null Seebeck coefficient at one doping is where the Fermi level would lie over 0.5 eV beyond the gap, which wasn't calculated.", "The highest power factor is sought among the dopings of 10¹⁷ to 10²¹ per cm³ that give the coefficient the carriers' own sign, and leave the Fermi level within 0.5 eV of the gap. At 600 and 900 K it is still rising at one of those limits. At 600 and 900 K its coefficient is under 100 μV/K in size, so the carriers' own conduction of heat would leave a poor thermoelectric.", "The remaining notes are on the crystal's structure and ground state.", "Learned potentials relaxed some other structures of this formula and put them higher, and DFT didn't calculate them, so one may still be lower."]}, "run_times": {"this_property": ["r²SCAN single point, 2 runs (5 atoms): 3 s (64 k-points) and 7 s (338 k-points) on 4 vCPUs (Intel Xeon).", "r²SCAN single point with band energies, 2 runs (5 atoms, 144 k-points): 5 s (bands at 23 k-points) and 9 s (bands at 94 k-points) on 4 vCPUs (Intel Xeon).", "r²SCAN+SOC single point with band energies, 4 runs (5 atoms, 121 k-points): from 34 s (bands at 107 k-points) to 79 s (bands at 195 k-points) on 16 vCPUs, summing to 3.5 min.", "r²SCAN+SOC single point with band energies, 8 runs (5 atoms, 121 k-points): from 4.5 min (bands at 231 k-points) to 6.6 min (bands at 232 k-points) on 4 vCPUs (Intel Xeon), summing to 46 min.", "BoltzTraP2, band interpolation and Boltzmann transport, 2 runs (5 atoms, 6 bands, 2,322 irreducible k-points): 1.9 to 2.4 min each on 16 vCPUs (AMD EPYC).", "BoltzTraP2, band interpolation and Boltzmann transport, 2 runs (5 atoms, 6 bands): 1.7 min (1,462 irreducible k-points) and 1.7 min (2,322 irreducible k-points) on 4 vCPUs (AMD EPYC).", "BoltzTraP2, band interpolation and search for valleys (5 atoms, 6 bands, 477 irreducible k-points): 17 s on 4 vCPUs (AMD EPYC).", "Together these used 5.4 vCPU-hours."]}}